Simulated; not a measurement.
{"formula": "Ta5W4Pt", "space_group": "P4/mmm", "property": "plasma frequency and Fermi velocity", "method": {"name": "r²SCAN", "program": "The DFT code and BoltzTraP2 26.3.1", "known_error": "In our tests on 28 metals, its plasma frequencies missed the measured ones by 13% in the median and were mostly too high, most of all in the magnets Fe and FeSn, at 1.7 and 2.6 times the measured."}, "notes": ["BoltzTraP2 interpolated the bands from 304 irreducible k-points. The sums over the Fermi surface are at 300 K, without spin–orbit coupling. The plasma frequency is Drude's, unscreened. All electrons are taken to have one mean free path λ, which isn't calculated. Correlations that make electrons heavier are left out."], "values": {"plasma_frequency_eV": 4.56, "rms_fermi_velocity_1e5_m_per_s": 4.92, "resistivity_times_mean_free_path_1e-16_ohm_m2": 13.1, "lowest_plasma_frequency_eV": 3.83, "highest_plasma_frequency_eV": 4.89, "resistivity_times_mean_free_path_along_best_axis_1e-16_ohm_m2": 11.1, "resistivity_times_mean_free_path_along_worst_axis_1e-16_ohm_m2": 20.0}, "structure": {"cell": {"a": 3.249, "c": 15.94}, "sites": [["Ta", "1a", 0, 0, 0], ["Ta", "2g", 0, 0, 0.2016], ["Ta", "2g", 0, 0, 0.3979], ["W", "2h", 0.5, 0.5, 0.1004], ["W", "2h", 0.5, 0.5, 0.3034], ["Pt", "1d", 0.5, 0.5, 0.5]], "relaxed_in": "r²SCAN", "starting_structure": "a calculated one from the Alexandria database"}, "ground_state": {"method": "r²SCAN", "program": "dft", "energy_above_hull_meV_per_atom": 59, "magnetic_order": "none"}, "notes_on_the_results": {"notes": ["The plasma frequency is 4.89 eV in the ab plane and 3.83 along c, with a root mean square of 4.56. On their own k-mesh, these sums have 0.55 states per eV and atom at the Fermi level.", "The resistivity times λ is 11.1 × 10⁻¹⁶ Ω m² in the ab plane and 20.0 along c, with a harmonic mean of 13.1."]}, "run_times": {"this_property": ["r²SCAN single point with band energies (10 atoms, 288 k-points, bands at 56 k-points): 17 s on 4 vCPUs (AMD EPYC).", "r²SCAN single point with band energies, 4 runs (10 atoms, 288 k-points): from 11 s (bands at 128 k-points) to 18 s (bands at 320 k-points) on 16 vCPUs (AMD EPYC), summing to 60 s.", "BoltzTraP2, band interpolation and Boltzmann transport, 3 runs (10 atoms, 13 bands): from 6 s (304 irreducible k-points) to 8 s (56 irreducible k-points) on 4 vCPUs (AMD EPYC), summing to 21 s.", "Together these used 19 vCPU-minutes."]}}